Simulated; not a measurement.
{"formula": "GdMo16O44", "space_group": "P1", "property": "band gap and magnetic moments under pressure", "method": {"name": "r²SCAN+U (U = 2.7 eV on Mo), from cells of slightly less and more volume with the shape and atoms relaxed, at 0 K", "program": "dft", "known_error": "In our tests of r²SCAN on nine mostly stiff crystals without moments, the gap's dE/d ln V was on average 1.0 eV from the measured one and its dE/dP 7 meV per GPa, though a soft crystal's error per GPa can be many times that, and those tests say nothing of a magnet's slopes."}, "notes": ["The remaining notes are on the crystal's structure and ground state.", "The gap in r²SCAN+U may be too narrow, but a U on Mo or W can also open a gap in a crystal that is really a metal.", "r²SCAN+U can choose the wrong magnetic order, or give one to a crystal that really has none.", "With a U, an order of the d orbitals can distort a crystal far more than it really does."], "caution": "Some of these results are doubtful; see the notes after them.", "structure": {"cell": {"a": 10.869, "b": 10.948, "c": 11.119, "alpha": 90.39, "beta": 118.63, "gamma": 119.74}, "sites": [["Gd", "1a", 0, 0, 0], ["Mo", "1a", 0.19, 0.3315, 0.6195], ["Mo", "1a", 0.2328, 0.5767, 0.387], ["Mo", "1a", 0.2477, 0.6239, 0.859], ["Mo", "1a", 0.2663, 0.8304, 0.1475], ["Mo", "1a", 0.2776, 0.8632, 0.6227], ["Mo", "1a", 0.2928, 0.129, 0.8618], ["Mo", "1a", 0.3003, 0.1479, 0.4406], ["Mo", "1a", 0.3133, 0.4376, 0.1442], ["Mo", "1a", 0.6854, 0.5577, 0.8537], ["Mo", "1a", 0.7017, 0.8483, 0.5596], ["Mo", "1a", 0.7131, 0.1258, 0.3746], ["Mo", "1a", 0.7131, 0.8744, 0.1362], ["Mo", "1a", 0.7319, 0.1666, 0.8489], ["Mo", "1a", 0.7588, 0.3736, 0.1448], ["Mo", "1a", 0.7712, 0.4246, 0.6111], ["Mo", "1a", 0.8056, 0.6671, 0.3724], ["O", "1a", 0.009, 0.4829, 0.2572], ["O", "1a", 0.0445, 0.7771, 0.498], ["O", "1a", 0.086, 0.8316, 0.0824], ["O", "1a", 0.1709, 0.086, 0.2523], ["O", "1a", 0.1766, 0.007, 0.9235], ["O", "1a", 0.1868, 0.2091, 0.7566], ["O", "1a", 0.2027, 0.1879, 0.5095], ["O", "1a", 0.2263, 0.4589, 0.497], ["O", "1a", 0.2258, 0.4776, 0.7425], ["O", "1a", 0.2297, 0.4977, 0.9966], ["O", "1a", 0.2414, 0.4468, 0.2562], ["O", "1a", 0.2459, 0.2556, 0.0799], ["O", "1a", 0.2634, 0.7197, 0.4985], ["O", "1a", 0.2672, 0.765, 0.0021], ["O", "1a", 0.2709, 0.7537, 0.7485], ["O", "1a", 0.2735, 0.7131, 0.2566], ["O", "1a", 0.3097, 0.0293, 0.7517], ["O", "1a", 0.3223, 0.0064, 0.5012], ["O", "1a", 0.4511, 0.0148, 0.2515], ["O", "1a", 0.4591, 0.4364, 0.7483], ["O", "1a", 0.4956, 0.6877, 0.4962], ["O", "1a", 0.502, 0.2709, 0.009], ["O", "1a", 0.5023, 0.3103, 0.5013], ["O", "1a", 0.5071, 0.7298, 0.9906], ["O", "1a", 0.5385, 0.5593, 0.2453], ["O", "1a", 0.5429, 0.9842, 0.743], ["O", "1a", 0.6852, 0.9938, 0.5049], ["O", "1a", 0.6881, 0.9674, 0.2446], ["O", "1a", 0.7246, 0.2861, 0.7438], ["O", "1a", 0.7358, 0.2503, 0.2462], ["O", "1a", 0.7359, 0.2776, 0.5015], ["O", "1a", 0.7389, 0.2331, 0.9996], ["O", "1a", 0.7524, 0.7387, 0.9195], ["O", "1a", 0.7589, 0.5533, 0.7426], ["O", "1a", 0.7668, 0.4933, 0.9993], ["O", "1a", 0.7737, 0.5392, 0.5012], ["O", "1a", 0.7779, 0.521, 0.2515], ["O", "1a", 0.7964, 0.8094, 0.4871], ["O", "1a", 0.8252, 0.8007, 0.2426], ["O", "1a", 0.8281, 0.9979, 0.0728], ["O", "1a", 0.8313, 0.9052, 0.7473], ["O", "1a", 0.9092, 0.1619, 0.9057], ["O", "1a", 0.9669, 0.2264, 0.5003], ["O", "1a", 0.9909, 0.5164, 0.741]], "relaxed_in": "r²SCAN+U (U = 2.7 eV on Mo)", "starting_structure": "a calculated one from the Open Quantum Materials Database"}, "values": {"gap_slope_with_pressure_meV_per_GPa": -6.4, "gap_slope_with_log_volume_eV": 0.21, "least_direct_gap_slope_with_log_volume_eV": 0.48, "log_moment_slope_with_log_volume": 0.15, "hydrostatic_bulk_modulus_GPa": 33.5}, "ground_state": {"method": "r²SCAN+U", "program": "dft", "energy_above_hull_meV_per_atom": 2, "band_gap_eV": 0.68, "magnetic_order": "ferrimagnetic"}, "notes_on_the_results": {"notes": ["With 2% less and more volume (steps of 0.02 in ln V), and the shape and atoms relaxed, in the same magnetic order, the pressure changes by +0.71 and −0.63 GPa, which is a bulk modulus of 33.5 GPa. Each 1% of volume changes a by 0.43%, b by 0.48% and c by 0.22%, and the angles too.", "The r²SCAN+U gap changes by −4 meV when squeezed and by +4 meV when stretched, so dE/d ln V is 0.21 eV and dE/dP is −6.4 meV per GPa.", "The least direct gap changes by −10 meV when squeezed and by +10 meV when stretched, so its dE/d ln V is 0.48 eV and its dE/dP is −14.5 meV per GPa.", "The integral of the spin density's size, which is 0.31 μB per atom, changes by −0.30% when squeezed and by +0.28% when stretched, so d ln m/d ln V is 0.15. The net moment doesn't change.", "A slope of under 1 eV in the volume is within the method's error, so even its sign is unsure.", "The remaining notes are on the crystal's structure and ground state.", "The crystal's relaxation began in space group R-3 with 61 atoms in the primitive cell, and didn't keep that symmetry.", "Against the structure on which the magnetic orders were first compared, the lowest one's relaxation shifts atoms by up to 0.10 Å."]}, "run_times": {"this_property": ["r²SCAN+U relaxation in a fixed cell, 9 runs (61 atoms, 48 k-points, spin-polarised): from 18 min (7 steps) to 48 min (9 steps) on 16 vCPUs (Intel Xeon), summing to 4.7 h.", "r²SCAN+U single point with band energies, 3 runs (61 atoms, 48 k-points, spin-polarised): from 7.5 min (bands at 70 k-points) to 12 min (bands at 71 k-points) on 16 vCPUs (Intel Xeon), summing to 29 min.", "Together these used 83 vCPU-hours."]}}